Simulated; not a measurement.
{"formula": "Sm2Ti2O5S2", "space_group": "I4/mmm", "property": "the gap in a hybrid made for molecules, with unscreened exchange at long range", "method": {"name": "a long-range corrected hybrid, starting from the crystal as relaxed in r²SCAN", "program": "dft", "settings": {"hybrid": "LC-wPBE"}, "run_in": "LC-ωPBE", "as_run": ["The DFT code calculated the crystal as relaxed in r²SCAN, with no atom moved, in LC-ωPBE, which has no exact exchange at short range and 100% at long range, on PBE."], "in_general": "CAM-B3LYP (Yanai et al., 2004) and LC-ωPBE (Vydrov and Scuseria, 2006) lack a crystal's screening. Spin–orbit coupling and zero-point motion are left out. Allowing for those, in our tests CAM-B3LYP's gaps were 1 to 3 eV too wide in semiconductors and main-group oxides, and LC-ωPBE's 4 to 5, reaching 5 and 7 with partly filled d shells. CAM-B3LYP was within about 1 eV in alkali halides and alkaline-earth fluorides. The DFT code gives the levels and the moments. Our own scripts find the band edges, taking levels between the k-mesh's points from a like hybrid of shorter range.", "caveats": ["The 4f electrons of Sm are held in the core, so these bands lack their levels, some of which may really lie inside a gap.", "Our PAW files hold the 4f electrons of Sm in the core, as those of a trivalent ion, so its 4f moments and levels are left out unless a method treats that shell by name."]}, "notes": ["The DFT code calculated the crystal as relaxed in r²SCAN, with no atom moved, in LC-ωPBE, which has no exact exchange at short range and 100% at long range, on PBE.", "The 4f electrons of Sm are held in the core, so these bands lack their levels, some of which may really lie inside a gap."], "values": {"band_gap_by_LC-ωPBE_in_eV": 6.88}, "structure": {"cell": {"a": 3.816, "c": 23.136}, "sites": [["Sm", "4e", 0, 0, 0.3344], ["Ti", "4e", 0, 0, 0.0776], ["O", "2a", 0, 0, 0], ["O", "8g", 0, 0.5, 0.0972], ["S", "4e", 0, 0, 0.2038]], "relaxed_in": "r²SCAN", "starting_structure": "a measured one from the Crystallography Open Database"}, "notes_on_the_results": {"notes": ["Band gap (LC-ωPBE): 6.88 eV, direct, at Γ. r²SCAN's own gap is 1.15 eV, and direct."]}, "run_times": {"this_calculation": ["LC-ωPBE single point (11 atoms, 147 k-points): 42 s on 16 vCPUs (AMD EPYC).", "The DFT code, double-range-separated hybrid single point with band energies (11 atoms, 147 k-points, bands at 1 k-point): 96 s on 16 vCPUs (AMD EPYC).", "Together these used 37 vCPU-minutes."]}}